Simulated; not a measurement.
{"formula": "CrAl3", "space_group": "C2/m", "property": "magnetic moments under pressure", "method": {"name": "r²SCAN, from cells of slightly less and more volume with the shape and atoms relaxed, at 0 K", "program": "dft", "known_error": "In our tests of r²SCAN on three strongly magnetic metals, the net moment's fall with pressure was within 12% of the measured one in two of them, but three times too small in YFe₂, and in 29 crystals whose d ln m/d ln V was 1 or more, another meta-GGA found no magnetic order in half, and typically differed by a factor of two in the rest."}, "notes": ["The remaining notes are on the crystal's structure and ground state.", "r²SCAN puts the magnetic metals Cr, Fe and Co too low in energy beside many of their compounds, so one that has been made can seem unstable, most of all where that element is among its competing phases.", "r²SCAN can give a metal moments that are too large, or that the real one lacks, and can choose the wrong order."], "caution": "The crystal's structure or ground state is in some doubt; see the notes after the results.", "values": {"log_moment_slope_with_log_volume": 1.54, "hydrostatic_bulk_modulus_GPa": 96.2}, "structure": {"cell": {"a": 16.126, "b": 3.777, "c": 8.026, "beta": 104.37}, "sites": [["Cr", "4i", 0.0676, 0, 0.1641], ["Cr", "4i", 0.3108, 0, 0.2791], ["Al", "4i", 0.0638, 0, 0.665], ["Al", "4i", 0.1876, 0, 0.9679], ["Al", "4i", 0.1885, 0, 0.472], ["Al", "4i", 0.3118, 0, 0.7826], ["Al", "4i", 0.4353, 0, 0.5935], ["Al", "4i", 0.4394, 0, 0.0892]], "relaxed_in": "r²SCAN", "starting_structure": "a guess, made by putting other elements into another crystal's structure, and relaxing or resizing it with learned potentials"}, "ground_state": {"method": "r²SCAN", "program": "dft", "energy_above_hull_meV_per_atom": 56, "magnetic_order": "antiferromagnetic"}, "notes_on_the_results": {"notes": ["With 2% less and more volume (steps of 0.02 in ln V), and the shape and atoms relaxed, in the same magnetic order, the pressure changes by +2.01 and −1.84 GPa, which is a bulk modulus of 96.2 GPa. Each 1% of volume changes a by 0.33%, b by 0.37% and c by 0.29%, and the angles too.", "The integral of the spin density's size, which is 0.84 μB per atom, changes by −3.14% when squeezed and by +3.01% when stretched, so d ln m/d ln V is 1.54.", "The remaining notes are on the crystal's structure and ground state.", "The crystal lies 56 meV per atom above another structure of this formula, one from the Materials Project in space group I4/mmm."]}, "run_times": {"this_property": ["r²SCAN relaxation in a fixed cell, 7 runs (32 atoms, 198 k-points, spin-polarised): from 96 s (2 steps) to 3.9 min (4 steps) on 16 vCPUs (Intel Xeon), summing to 18 min."]}}